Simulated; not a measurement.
{"formula": "ScSnNbO6", "space_group": "P4_2nm", "property": "Bader charges", "method": {"name": "r²SCAN, with Bader's analysis of the density", "program": "our DFT code", "known_error": "In our tests on over 100 crystals, our DFT code's and VASP's mean charges of an element differed by 0.01 e in the median, and by about 0.3 e at most, in perchlorates, where our DFT code's match a calculation with all the electrons."}, "notes": ["A Bader charge is not an oxidation state: in a salt it's usually smaller, and in an alloy it also counts how the atoms share the space.", "Our own script averages the atoms' charges, and gives any maximum of the density on a bond between two like atoms of a non-metal or metalloid to those atoms.", "The values leave out spin–orbit coupling.", "The remaining notes are on the crystal's structure and ground state.", "The gap in r²SCAN is typically 20 to 30% too narrow, by our tests."], "values": {"mean_charges_e": {"Sc": 2.15, "Sn": 2.62, "Nb": 2.93, "O": -1.28}, "mean_basin_volumes_Å3": {"Sc": 8.4, "Sn": 9.9, "Nb": 8.9, "O": 13.4}}, "structure": {"cell": {"a": 4.772, "c": 9.456}, "sites": [["Sc", "2a", 0, 0, 0], ["Sn", "2a", 0, 0, 0.3318], ["Nb", "2a", 0, 0, 0.668], ["O", "4c", 0.1896, 0.1896, 0.5033], ["O", "4c", 0.1944, 0.1944, 0.8227], ["O", "4c", 0.2032, 0.2032, 0.1692]], "relaxed_in": "r²SCAN", "starting_structure": "a calculated one from the Alexandria database"}, "ground_state": {"method": "r²SCAN", "program": "our DFT code", "energy_above_hull_meV_per_atom": 47, "magnetic_order": "none"}, "run_times": {"this_property": ["Our DFT code, r²SCAN single point with Bader charges (18 atoms, 192 k-points): 30 s on 4 vCPUs (AMD EPYC)."]}}